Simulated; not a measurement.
{"formula": "La4CoRh", "space_group": "C2/m", "property": "orbital make-up of the electronic states", "method": {"name": "r²SCAN, with Löwdin's projections of the states", "program": "our DFT code", "known_error": "In our tests on 61 crystals, our DFT code and VASP agreed within 0.05 eV on a centre and 1 point on a share nine times in ten, but another choice of orbitals often changes a share by 10 to 60% of itself, and typically moves a centre by 0.1 eV, or by 0.3 for an early metal's d and 0.7 for a metal's p."}, "notes": ["Our DFT code projects the states on free atoms' orbitals, made orthogonal by Löwdin's method, and our own script averages over energy, so counts and shares are approximate.", "A shell's centre is the mean energy of the middle 80% of its filled states, over all its element's atoms, and its marks are the means around their 10% and 90% points. Its count includes its share of the bonds, so a formally empty shell has one too.", "Energies are from the Fermi level, and states are counted down to −12 eV, or −17 for La 5d. A shell may have gaps between its marks, so its centre is a mean and needn't be a level. Weight in a distant band can pull a mark far out, and the centre too.", "Densities of states are of both spins, and are converged to about 5%, except beside narrow peaks and in dips. Those at the Fermi level are averaged over about 0.1 eV, so beside a steep edge they take in its tail.", "The rest of the states lies in shells that aren't named, such as most elements' outer s, or in no orbital, as between the atoms. Most metals' empty p shells aren't projected on, so their neighbours' counts and shares take in part of that weight.", "The d shell of La is wide enough to take in part of the neighbours' states, so its weight in the filled states and at the Fermi level can be too high.", "The f shell of La is empty in the free atom, so its count is mixed in from other states, and its weight in the filled states and at the Fermi level depends much on the projection.", "The remaining notes are on the crystal's structure and ground state.", "r²SCAN puts the magnetic metals Cr, Fe and Co too low in energy beside many of their compounds, so one that has been made can seem unstable, most of all where that element is among its competing phases."], "caution": "The crystal's structure or ground state is in some doubt; see the notes after the results.", "structure": {"cell": {"a": 12.442, "b": 4.2, "c": 7.253, "beta": 101.31}, "sites": [["La", "4i", 0.1203, 0, 0.3639], ["La", "4i", 0.3816, 0, 0.1177], ["Co", "2a", 0, 0, 0], ["Rh", "2d", 0, 0.5, 0.5]], "relaxed_in": "r²SCAN", "starting_structure": "a calculated one from the Alexandria database"}, "values": {"filled_shells": {"La 5d": {"electrons_per_atom": 2.2, "centre_eV": -1.63, "lower_mark_eV": -3.0, "upper_mark_eV": -0.2}, "La 4f": {"electrons_per_atom": 0.2, "centre_eV": -1.69, "lower_mark_eV": -3.0, "upper_mark_eV": -0.2}, "Co 3d": {"electrons_per_atom": 8.0, "centre_eV": -1.59, "lower_mark_eV": -2.0, "upper_mark_eV": -1.2}, "Rh 4d": {"electrons_per_atom": 8.3, "centre_eV": -2.83, "lower_mark_eV": -3.3, "upper_mark_eV": -2.2}}, "states_at_the_fermi_level_per_eV_per_atom": 0.92, "mean_states_per_eV_per_atom_in_ranges_from_the_fermi_level": {"−1.5 to 0 eV": 0.93, "−0.3 to 0 eV": 0.87, "0 to 0.3 eV": 0.95, "0 to 1.5 eV": 1.4}, "shares_at_the_fermi_level_percent": {"La 5d": 71, "La 4f": 6, "Co 3d": 4, "Rh 4d": 2, "the rest": 18}, "states_at_the_fermi_level_per_eV_per_atom_of_its_element": {"La 5d": 0.98, "La 4f": 0.084, "Co 3d": 0.2, "Rh 4d": 0.099}}, "ground_state": {"method": "r²SCAN", "program": "our DFT code", "energy_above_hull_meV_per_atom": 62, "magnetic_order": "ferromagnetic"}, "notes_on_the_results": {"notes": ["Within 1.5 eV of the Fermi level the density of states, per eV and atom and averaged over about 0.1 eV, is highest (3.09) at the lower end of that range. Within 1.5 eV of the Fermi level it is lowest (0.48) at −0.50 eV.", "The remaining notes are on the crystal's structure and ground state.", "DFT often gives a metal weak moments that the real one lacks, so this one's may not be real."]}, "run_times": {"this_property": ["Our DFT code, r²SCAN single point with density of states, 2 runs (6 atoms, 405 k-points, 2,601-point k-mesh for the density of states, spin-polarised): 1.9 to 2.0 min each on 16 vCPUs (AMD EPYC)."]}}